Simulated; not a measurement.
{"property": "capture of carriers at a defect's level", "host": "α-Al₂O₃", "formula": "Al2O3", "space_group": "R-3c", "defect": "Ga on a site of Al next to Hf on a site of Al", "symbol": "Ga_Al–Hf_Al", "level": "(-2/-3)", "method": "Every value is calculated by DFT, and not measured, in our plane-wave PAW DFT code. Each is under its method's name: the screened hybrid HSE06; DD-r²SCAN, which is r²SCAN with a share of 1/ε∞ = 0.322 of unscreened exact exchange; the middle-range hybrid HISS; or plain r²SCAN, whose gap is too narrow. The cell has 190 sites, on r²SCAN's lattice, with one mean-value k-point and smooth cutoffs centred on 510 eV (HSE06 and HISS) and 540 eV (DD-r²SCAN and r²SCAN). Each charge's start came from a search of many sites, shapes and spins in r²SCAN and HSE06, on an earlier build. HSE06 relaxed those starts. To find two states that a downhill path joins, one charge's structure is then given the other charge and relaxed. Each method relaxed both states at those spins, and followed each along the line through the minima, with closed shells kept unpolarised. Lower electronic states were searched for at both minima's structures, and not at the other points. The points take a looser SCF tolerance than the default, which moved a test's energy by under 0.2 meV. Where the carrier leaves its orbital on the defect, the difference of the two curves is extended as a straight line. Levels have Kumagai and Oba's correction (Phys. Rev. B 89, 195205), and count from that method's own band edges. The ions beyond the cell are added, as a second vibration that a point charge displaces, to the relaxation energies, Huang–Rhys factors, light, barriers and cross-sections. Cross-sections follow Alkauskas, Yan and Van de Walle (Phys. Rev. B 90, 075202), on each method's anharmonic curves. All take HSE06's electron–phonon coupling with the bands within 26 meV of the edge, uncorrected for the cell's charge, and a point charge's Sommerfeld factor at HSE06's harmonic mean mass. That analysis is by our own code. There is no spin–orbit coupling, dispersion term, vibrational entropy or narrowing of the gap by vibrations.", "lab_check": {"result": "This kind missed most of the marks that were set before it was compared with measurements. Only its levels passed. The figures are HSE06's, mostly for Si, Ge and GaN, and no gate oxide or silicon nitride was checked.", "levels": "Passed in HSE06 and DD-r²SCAN, and missed in the other two. 55 of 57 were found, and missed by 0.13 eV on average (10% of the gap), and by up to 0.67. DD-r²SCAN's missed by 0.13, HISS's by 0.18 and r²SCAN's by 0.28. Differences within a host missed by 0.14 eV, which is 90% of their mean size, though those over 0.2 eV had the right sign in 93% of pairs. The only three in oxides (Ga₂O₃ and ZnO) were all about 0.4 eV too shallow (34 to 71% of their depth). HSE06's gaps of GaN and AlN are 8% too narrow, and the other hybrids' 5 to 16% too wide. Oxides' gaps may be further off.", "relaxation_energies": "Missed. 20 were too large by 0.17 eV on average (53% of the measured mean), as an offset and not a factor, and the other hybrids' were larger still. In GaN about 0.07 eV of that comes from how the measured ones are defined. Changes within a host were good to 28%, and those over 0.1 eV had the right sign in 96% of pairs. Ten phonon energies were 37% too low, largely as they leave out the ions beyond the cell.", "light": "Missed. All 16 energies were too low, by 0.45 eV on average (17%; DD-r²SCAN's missed by 12% and HISS's by 11%) and by up to 1.3 in ZnO, though changes over 0.2 eV within a host all had the right sign. Ten widths in GaN were within 11% on average, but their order was unreliable.", "cross_sections": "Missed badly. 30 of 44 got a value. The 16 that release under three times their relaxation energy were off by a median factor of 10, and by up to 10⁵. The other 14 were off by a median factor of about 6,000, and by up to 10¹⁰ or more, nearly all too low, as were all 7 at attractive centres.", "barriers": "Missed. The cross-sections' own had a value for only 11, which missed by 0.02 eV on average, or as much as their size. Of the 16 classical barriers on the curves, 8 were under 0.1 eV, and the rest were 0.12 to 2.3 eV. So a high barrier or a small cross-section here doesn't show that the real capture is slow."}, "known_error": "A random sample, of 69 levels of 25 defects, was repeated in HSE06 in a cell about twice as large, at one k-point. In gaps over 2 eV the levels moved by 0.3% of the gap on average, the relaxation energies by 1.5% of their mean and the barriers by 5% of theirs. In narrower gaps those were 1.3%, 7% and 27%, the last mostly in a few cases. Cross-sections typically moved under twofold, but at worst by over 10⁵ (in Ge). By the later, fuller set of those repeats, about one in nine distances between the minima, and one in seven Huang–Rhys factors, moved by 10% or more. Searching 26 crossings in all coordinates changed their barriers by about 20% of their mean, and lowered 5 by over 0.1 eV. In a small cell, VASP's HSE06 repeated 172 sums of the two relaxation energies to 0.3% of their mean in the wider gaps, and to 0.5% in the narrower. In one more it ended in another electronic state, and was 55% higher. A barrier that rests on an extended curve is rough. Searching 61 defects again, with three times the random moves, found a lower state at 7 of their 183 stable charges (4%).", "definitions": "Q is the mass-weighted distance along the straight line from the higher charge's minimum (x = 0) to the lower's (x = 1). A charge's relaxation energy is its energy at the other's structure above its own minimum. Its phonon energy is from the cell's curvature along Q about that minimum, and its Huang–Rhys factor counts the phonons in its relaxation. A barrier on the curves is the least classical energy at which the two states meet, with the carrier at its band's edge. Tunnelling or a crossing off the line can make a real activation energy far lower, and a repulsive centre's field adds to it. Marcus's is (released − λ)²/4λ, for the mean relaxation energy λ, where the two are within twofold. A capture is inverted if it releases more than the final charge's relaxation energy. Light's energies are vertical ones, between the level and that band's edge. They're given where they lie in the gap and both charges keep the carrier on the defect, and don't show that it glows. A width is at half height, for a Gaussian. It takes one vibration along the line for all those in the cell, and so is narrower than they would give wherever soft and stiff ones both take part. A cross-section is for direct capture by many phonons alone, into one final structure, and is the coefficient over √(3kT/m), with the density-of-states mass. It leaves out capture through excited or hydrogen-like states, other vibrations, Auger capture and light, so a real one can be far larger. The carrier is taken to be in its band, though many oxides trap holes by themselves. A host's atom between the sites, with an empty site beside it, has sometimes just swung aside by about 1 Å, with its bonds whole. A small v is a vacancy.", "notes_with_values_in_HSE06_unless_they_name_another_method": ["Some of these results are doubtful; see the notes after them."], "band_gap_eV": {"HSE06": 8.11, "DD-r²SCAN": 10.15, "HISS": 9.45, "r²SCAN": 7.15}, "level_above_valence_band_eV": {"HSE06": 7.62, "DD-r²SCAN": 8.77, "HISS": 8.29, "r²SCAN": 6.92}, "distance_between_the_minima_u½Å": {"HSE06": 4.98, "DD-r²SCAN": 5.05, "HISS": 5.09, "r²SCAN": 4.98}, "longest_move_of_an_atom_Å": {"HSE06": 0.89, "DD-r²SCAN": 0.9, "HISS": 0.91, "r²SCAN": 0.89}, "part_of_each_relaxation_energy_from_ions_beyond_the_cell_eV": 0.39, "states": [{"charge": -2, "net_spin_μB": 1, "structure_in_HSE06": "One Ga lies 0.48 Å from a 6-fold site of Al, with 3 O at 2.05 Å and 1 Hf at 2.66 Å. One Hf lies 0.48 Å from a 6-fold site of Al, with 6 O at 2.00 to 2.22 Å. Those two atoms are 2.66 Å apart.", "relaxation_energy_eV": {"HSE06": 1.82, "DD-r²SCAN": 1.92, "HISS": 1.91, "r²SCAN": 1.82}, "phonon_energy_meV": {"HSE06": 40, "DD-r²SCAN": 40, "HISS": 40, "r²SCAN": 40}, "Huang_Rhys_factor": {"HSE06": 39.0, "DD-r²SCAN": 42.0, "HISS": 41.0, "r²SCAN": 40.0}}, {"charge": -3, "net_spin_μB": 0, "structure_in_HSE06": "One Ga lies 0.50 Å from a 6-fold site of Al, with 3 O at 2.10 Å, 1 Al at 2.37 Å and 1 Hf at 2.64 Å. One Hf lies 0.51 Å from a 6-fold site of Al, with 6 O at 2.00 to 2.23 Å. Those two atoms are 2.64 Å apart. Of the host's other atoms, these have drawn apart: Al–O from 1.97 to 2.83 Å, Al–O from 1.97 to 2.83 Å and Al–O from 1.97 to 2.83 Å.", "relaxation_is_a_rough_one_from_an_extended_curve_in": "HSE06 and r²SCAN", "relaxation_energy_eV": {"HSE06": 1.87, "DD-r²SCAN": 2.19, "HISS": 2.23, "r²SCAN": 1.81}, "phonon_energy_meV": {"HSE06": 46, "DD-r²SCAN": 48, "HISS": 48, "r²SCAN": 46}, "Huang_Rhys_factor": {"HSE06": 35.0, "DD-r²SCAN": 41.0, "HISS": 41.0, "r²SCAN": 34.0}}], "electron_capture": {"reaction": "Ga_Al–Hf_Al(-2) + e⁻ → Ga_Al–Hf_Al(-3)", "centre": "repulsive", "energy_released_eV": {"HSE06": 0.5, "DD-r²SCAN": 1.38, "HISS": 1.16, "r²SCAN": 0.23}, "Marcus's_barrier_eV": {"HSE06": 0.25, "DD-r²SCAN": 0.06, "HISS": 0.1, "r²SCAN": 0.35}, "absorbed_light_that_frees_the_carrier_eV": {"HSE06": 2.32, "DD-r²SCAN": 3.3, "HISS": 3.07, "r²SCAN": 2.05}, "direct_multiphonon_cross_section_at_300_K_cm²": {"HSE06": "under 1e-24", "DD-r²SCAN": 2.9e-20, "HISS": 2.7e-22, "r²SCAN": "under 1e-24"}, "in_HSE06": {"coupling_eV_per_u½Å": 0.065, "coupling_taken_at": "Ga_Al–Hf_Al(-3)", "Sommerfeld_factor_at_300_K": 0.00023}}, "hole_capture": {"reaction": "Ga_Al–Hf_Al(-3) + h⁺ → Ga_Al–Hf_Al(-2)", "centre": "attractive", "energy_released_eV": {"HSE06": 7.62, "DD-r²SCAN": 8.77, "HISS": 8.29, "r²SCAN": 6.92}, "barrier_on_the_curves_eV": {"HSE06": "over 2.5", "DD-r²SCAN": "over 2.5", "HISS": "over 2.5", "r²SCAN": "over 2.5"}, "Marcus's_barrier_eV": {"HSE06": "over 2.5", "DD-r²SCAN": "over 2.5", "HISS": "over 2.5", "r²SCAN": "over 2.5"}, "emitted_light_eV": {"HSE06": 5.79, "DD-r²SCAN": 6.85, "HISS": 6.38, "r²SCAN": 5.1}, "its_width_at_0_K_eV": {"HSE06": 0.56, "DD-r²SCAN": 0.56, "HISS": 0.56, "r²SCAN": 0.56}, "doubts_on_the_cross_section": "In HSE06 the capture releases over three times its relaxation energy, where one vibration gives far too little, and other routes usually take over. An attractive centre often captures much faster through its hydrogen-like states.", "direct_multiphonon_cross_section_at_300_K_cm²": {"HSE06": "under 1e-24", "DD-r²SCAN": "under 1e-24", "HISS": "under 1e-24", "r²SCAN": "under 1e-24"}, "in_HSE06": {"coupling_eV_per_u½Å": 0.023, "coupling_taken_at": "Ga_Al–Hf_Al(-3)", "Sommerfeld_factor_at_300_K": 46.0}}, "agreement_between_methods": {"the_level_lies": {"in the gap's upper half": "HSE06, DD-r²SCAN, HISS and r²SCAN"}, "the_lower_barrier_on_the_curves_is": {"the electron's": "HSE06, DD-r²SCAN, HISS and r²SCAN"}, "the_electron's_capture_is": {"not inverted": "HSE06, DD-r²SCAN, HISS and r²SCAN"}, "the_hole's_capture_is": {"inverted": "HSE06, DD-r²SCAN, HISS and r²SCAN"}, "range_of_λ_among_the_hybrids_as_percent_of_its_mean": 11}, "atoms_in_HSE06": {"orbital_that_takes_the_carrier": "By Löwdin's projections at x = 0.5 and one k-point, which can make like atoms differ, it has 39% on Ga1 (mostly p), 13% on Al1 (mostly p) and 13% on Hf1 (mostly d), and 3% on the half of the atoms that is furthest from the defect.", "bonds_and_near_distances_that_change_most_Å_from_-2_to_-3": ["Al1–O13 2.023 → 2.835", "Al1–O14 2.023 → 2.835", "Al1–O15 2.023 → 2.835", "O12–Al5 1.985 → 2.071", "Al3–O10 1.985 → 2.071", "Al4–O11 1.985 → 2.071"], "columns": "atom | place at x = 0, in Å from the defect's middle | move to x = 1, in Å | moments at x = 0 and 1, in μB | Bader charges likewise", "nearest_atoms": ["Ga1 | 0.00 0.00 1.33 | 0.00 0.00 0.02 | 0.32 0.00 | 0.57 -0.10", "Hf1 | 0.00 0.00 -1.33 | 0.00 0.00 0.04 | 0.17 0.00 | 2.38 2.38", "O1 | -1.88 -0.04 -0.63 | -0.01 0.00 -0.01 | 0.01 0.00 | -1.60 -1.60", "O2 | 0.91 1.64 -0.63 | 0.00 0.01 -0.01 | 0.01 0.00 | -1.60 -1.60", "O3 | 0.97 -1.61 -0.63 | 0.01 -0.01 -0.01 | 0.01 0.00 | -1.60 -1.60", "O4 | -0.88 1.81 1.71 | -0.04 0.05 -0.03 | 0.06 0.00 | -1.69 -1.70", "O5 | -1.13 -1.67 1.71 | -0.02 -0.06 -0.03 | 0.06 0.00 | -1.69 -1.70", "O6 | 2.01 -0.14 1.71 | 0.06 0.01 -0.03 | 0.06 0.00 | -1.69 -1.70", "O7 | -0.76 -1.61 -2.65 | 0.00 0.00 0.02 | 0.01 0.00 | -1.67 -1.67", "O8 | -1.01 1.46 -2.65 | 0.00 0.00 0.02 | 0.01 0.00 | -1.67 -1.67", "O9 | 1.77 0.15 -2.65 | 0.00 0.00 0.02 | 0.01 0.00 | -1.67 -1.67", "Al1 | 0.00 0.00 4.61 | 0.00 0.00 -0.89 | 0.05 0.00 | 2.58 2.40", "Al2 | 0.00 0.00 7.32 | 0.00 0.00 -0.14 | 0.00 0.00 | 2.59 2.59", "Al3 | -2.37 1.38 5.18 | 0.06 -0.03 0.04 | 0.00 0.00 | 2.58 2.59", "Al4 | -0.01 -2.75 5.18 | -0.01 0.06 0.04 | 0.00 0.00 | 2.59 2.59", "Al5 | 2.38 1.37 5.18 | -0.05 -0.04 0.04 | 0.00 0.00 | 2.58 2.59", "O10 | -3.85 1.39 3.85 | -0.01 0.01 -0.01 | 0.00 0.00 | -1.73 -1.73", "O11 | 0.73 -4.03 3.85 | 0.00 -0.02 -0.01 | 0.00 0.00 | -1.73 -1.73", "O12 | 3.13 2.64 3.85 | 0.02 0.01 -0.01 | 0.00 0.00 | -1.73 -1.73", "O13 | -0.73 -1.26 6.01 | -0.03 -0.07 0.09 | 0.00 0.00 | -1.73 -1.71", "O14 | -0.72 1.26 6.01 | -0.04 0.06 0.09 | 0.00 0.00 | -1.73 -1.71", "O15 | 1.46 0.00 6.01 | 0.07 0.01 0.09 | 0.00 0.00 | -1.73 -1.71"]}, "curves_in_HSE06": {"columns": "x | Q in u½Å | the cell's energy in eV above its own minimum, of Ga_Al–Hf_Al(-2) | of Ga_Al–Hf_Al(-3). Brackets mark a point that the curve leaves out, as one charge's electrons are changing their state there or before it, and a dash one that wasn't obtained.", "points": ["-0.55 | -2.74 | 2.636 | (4.297)", "-0.43 | -2.14 | 1.437 | (3.105)", "-0.31 | -1.53 | 0.635 | (2.285)", "-0.20 | -1.00 | 0.243 | (1.853)", "0.00 | 0.00 | 0.000 | (1.439)", "0.12 | 0.62 | 0.059 | 1.311", "0.25 | 1.24 | 0.196 | 1.185", "0.38 | 1.87 | 0.364 | 1.020", "0.50 | 2.49 | 0.540 | 0.802", "0.62 | 3.11 | 0.719 | 0.546", "0.75 | 3.73 | 0.911 | 0.290", "0.88 | 4.36 | 1.137 | 0.085", "1.00 | 4.98 | 1.426 | 0.000", "1.17 | 5.81 | 2.018 | 0.210", "1.28 | 6.35 | 2.625 | 0.634", "1.39 | 6.93 | 3.585 | 1.435", "1.51 | 7.50 | 4.921 | 2.640"]}, "host_crystal": {"primitive_cell_Å": ["-4.7596 0.0000 0.0000", "2.3798 -4.1219 0.0000", "-2.3798 1.3740 4.3321"], "supercell_matrix": [[-2, -3, -1], [0, 2, -1], [3, 0, -1]], "nearest_image_Å": 12.7, "means_over_directions_in_r²SCAN": {"optical_permittivity": 3.1, "static_permittivity": 10.1, "mean_longitudinal_optical_phonon_meV": 108}, "masses_of_one_band_and_valley_in_HSE06": {"electron": {"density_of_states": 0.38, "harmonic_mean": 0.38}, "hole": {"density_of_states": 2.1, "harmonic_mean": 0.9}}}, "notes_on_the_results": {"notes_with_values_in_HSE06_unless_they_name_another_method": ["This Ga_Al–Hf_Al(-2) lies 0.18 eV above the lowest that was found at that charge, and so is metastable. The level between the two charges' lowest states is at 7.79 eV from the valence band's edge.", "Ga_Al–Hf_Al(-2) is never the lowest charge (a negative U), by at least 0.20 eV: -1 and -3 are equal at 7.99 eV from the valence band's edge.", "At the other charge's structure Ga_Al–Hf_Al(-3) has a lower electronic state than the one whose values are given: by 0.13 eV in DD-r²SCAN (net spin 2 μB) and 0.10 eV in HISS (net spin 2 μB).", "In HSE06, DD-r²SCAN, HISS and r²SCAN an atom moves by over 0.6 Å, so one straight vibration describes the change only roughly."]}, "run_times": ["HSE06 relaxation and search for lower electronic states in our DFT code, 4 runs (190 atoms): 20 to 32 s each on one H100.", "HSE06 in our DFT code: both charges' relaxations, the points of both curves, and the searches for lower electronic states (190 atoms): 253 s on one H100.", "HSE06 relaxation of the perfect supercell, and band edges in the primitive cell, in our DFT code (190 atoms): 22 s on one H200.", "HSE06 electron–phonon couplings with the band edges in our DFT code (190 atoms): 108 s on one H100.", "DD-r²SCAN in our DFT code: both charges' relaxations, the points of both curves, and the searches for lower electronic states (190 atoms): 341 s on one H100.", "DD-r²SCAN relaxation of the perfect supercell, and band edges in the primitive cell, in our DFT code (190 atoms): 14 s on one H200.", "HISS in our DFT code: both charges' relaxations, the points of both curves, and the searches for lower electronic states (190 atoms): 460 s on one H100.", "HISS relaxation of the perfect supercell, and band edges in the primitive cell, in our DFT code (190 atoms): 28 s on one H200.", "r²SCAN in our DFT code: both charges' relaxations, the points of both curves, and the searches for lower electronic states (190 atoms): 839 s on 32 vCPUs (Intel Xeon 6975P-C).", "r²SCAN relaxation of the perfect supercell, and band edges in the primitive cell, in our DFT code (190 atoms): 12 s on 32 vCPUs (AMD EPYC)."]}